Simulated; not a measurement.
{"material": "amorphous SiO₂/largely crystalline HfO₂ with an oxide layer of 50% Ta and 50% Tl", "family": "dipole layers between amorphous silica and largely crystalline hafnia", "design": {"dopant": "Tl", "codopant": "Ta", "share": 50}, "added_cations_1e14_per_cm2": {"Ta": 3.63, "Tl": 3.63}, "method": "Learned potentials made this structure. NEP89 quenched the two films, and PET-MAD relaxed them, and then, with every mass set to 25 u, melted the middle of the stack at 5000 K, held it at 3200 K for 4.5 ps, cooled it to 1400 K in 9 ps and then to 100 K, and relaxed it. r²SCAN at 500 eV (PAW, Γ point, dipole correction) then relaxed it for up to 12 steps, towards 0.12 eV/Å. Atoms tagged 0 stayed where the potentials put them, and those tagged 2 moved as one body. The undoped stacks' and crystalline oxides' values were calculated beforehand in the DFT code, with the same PAW files. A threshold shift is the vacuum step of a blank, which is the same stack with a layer of HfO₂, less this stack's.", "check_against_measurements": "This method missed its check: for six elements, differences between mean shifts were 0.32 V off, where 0.25 was allowed and predicting no change gives 0.44. That supports a large change's direction, and not its size. The other quantities are unchecked. No measured shift was compared for Tl.", "limits": "There is no silicon channel, gate metal or fixed charge, and the layer was put at the interface by hand. The potentials have no explicit long-range electrostatics. PET-MAD's energies favour large dipoles more than r²SCAN's do, so it probably exaggerates differences between layers. The slab's free faces can set its gap. The melt's height is fixed by an assumed volume for each oxide, which the added thickness mostly repeats.", "note": "This is one small glass. Its step scatters from glass to glass by 0.6 to 1.2 V, depending on the layer, so only the mean of many is a prediction. A state's shares are as the DFT code divides it among the atoms, and another division would give other shares.", "zero_of_the_shifts": "The blank only adds HfO₂ to HfO₂, which should shift nothing, yet its vacuum step lies 0.26 ± 0.05 V from that of the stack with no layer, for an unknown cause. So the zero of these shifts is unsure by about that much, and those from the blank were mostly more negative than the measured ones.", "threshold_shift_of_all_cells_V": {"mean": -0.627, "standard_error": 0.073, "cells": 128, "mean_from_the_stack_with_no_layer": -0.362}, "r2SCAN": {"vacuum_step_hafnia_less_silica_eV": -1.291, "slab_gap_eV": 3.526, "highest_filled_state_shares": {"O": 0.74, "Si": 0.04, "Hf": 0.01, "Ta": 0.02, "Tl": 0.2}, "lowest_empty_state_shares": {"O": 0.41, "Si": 0.0, "Hf": 0.58, "Ta": 0.01, "Tl": 0.01}, "threshold_shift_V": -0.104, "largest_force_left_eV_per_angstrom": 0.101, "dopants": {"Ta": {"effective_coordination_number": 4.73, "oxygen_bond_angstrom": 1.922, "share_of_its_oxygens_on_Si": 0.24, "share_of_its_oxygens_on_Hf": 0.71}, "Tl": {"effective_coordination_number": 4.04, "oxygen_bond_angstrom": 2.678, "share_of_its_oxygens_on_Si": 0.44, "share_of_its_oxygens_on_Hf": 0.56}}, "Si_O_Si_bridges": 44, "oxygens_on_one_Si": 8, "O_O_bonds": 0}, "structure_from_the_learned_potentials": {"cell_angstrom": [10.5, 10.5, 29.0], "elements": "O O Si O Si O O O O O Si Si O O O O O O O Si O O Si O O O O O Si O O O O Si O Si O Si O O Si O O O Si O O O Si O Si Si Si Si Si O O O O O O O O O Si Si Si Si O Si O Si O O O Hf O O O O O O O Hf Hf O O O O O Hf Hf O O O O O O Hf Hf O O Hf O Hf O O Hf Hf O Hf Hf O O Hf O Hf O O Hf O O O O O O Hf O Hf O O Hf O O O Hf O Hf Hf O O Hf Hf O Ta O Ta O Tl O O Tl Tl O O O O Ta Ta O O O Tl O", "tags": "11101100100001111100010011001010101110101001101101000000001100000111111121221212111222211121221111211111122112211222122221212222112211121122211211111111111111111111", "positions_angstrom": [[1.053, 0.867, 11.999], [10.173, 4.794, 9.317], [2.564, 0.299, 9.223], [2.556, 7.418, 8.489], [10.122, 1.379, 11.481], [7.558, 2.763, 13.035], [2.048, 0.667, 7.662], [3.734, 3.728, 5.729], [1.546, 9.582, 9.611], [0.396, 8.59, 7.445], [4.088, 7.032, 8.139], [5.14, 9.681, 6.61], [4.251, 5.845, 7.052], [2.469, 1.652, 10.061], [2.244, 3.418, 11.781], [8.462, 6.699, 10.725], [0.341, 7.287, 9.862], [9.865, 4.116, 14.755], [7.866, 5.01, 7.34], [4.957, 4.532, 6.413], [5.914, 10.472, 7.812], [8.263, 10.475, 8.996], [1.022, 4.642, 8.303], [4.654, 8.32, 7.349], [7.652, 2.228, 10.496], [6.307, 9.096, 10.017], [7.579, 8.41, 7.64], [7.849, 2.363, 8.079], [7.465, 6.692, 12.022], [9.134, 9.117, 5.568], [8.801, 0.591, 12.078], [1.551, 3.405, 7.391], [6.874, 4.542, 9.611], [1.189, 8.236, 8.793], [3.502, 1.235, 12.738], [9.945, 6.014, 10.425], [4.804, 9.012, 12.183], [7.139, 3.821, 8.159], [10.218, 5.376, 11.915], [9.204, 5.132, 5.197], [2.839, 4.656, 10.891], [6.347, 9.361, 5.534], [3.873, 10.435, 5.937], [2.2, 4.851, 9.396], [5.231, 9.962, 10.91], [7.524, 7.031, 5.453], [6.038, 6.056, 11.586], [2.867, 5.952, 11.813], [2.306, 0.413, 6.079], [4.015, 10.23, 9.839], [7.704, 5.474, 5.791], [7.001, 9.549, 8.635], [0.225, 5.644, 5.584], [2.143, 3.384, 5.849], [7.676, 8.526, 6.015], [5.615, 3.677, 7.63], [6.231, 4.824, 5.385], [2.024, 1.841, 5.345], [4.987, 6.56, 9.367], [10.028, 1.538, 9.846], [0.423, 7.21, 5.128], [0.58, 5.734, 7.178], [1.295, 9.807, 5.413], [1.266, 4.502, 5.02], [0.193, 8.676, 5.853], [5.585, 5.312, 10.217], [5.863, 8.764, 13.424], [8.488, 1.527, 9.308], [7.93, 5.641, 13.172], [7.427, 1.539, 11.938], [4.422, 4.253, 10.585], [2.455, 1.789, 11.712], [9.144, 6.826, 22.146], [10.044, 2.844, 12.128], [7.394, 9.578, 23.919], [5.647, 8.29, 23.539], [5.272, 0.484, 18.916], [2.149, 4.306, 21.956], [1.708, 9.037, 18.572], [3.898, 1.896, 23.978], [7.036, 6.684, 16.948], [1.998, 6.462, 18.821], [3.842, 3.423, 19.321], [9.151, 3.047, 23.544], [0.396, 0.462, 22.445], [5.652, 4.298, 21.959], [0.4, 1.896, 23.972], [3.902, 9.038, 19.991], [0.256, 0.422, 20.306], [5.979, 3.373, 18.072], [9.145, 8.29, 23.538], [9.553, 9.305, 19.774], [3.892, 9.58, 23.913], [7.396, 7.138, 23.966], [0.789, 8.861, 15.775], [2.342, 0.982, 18.06], [3.951, 5.677, 20.39], [7.741, 8.206, 19.575], [7.396, 5.707, 22.439], [7.04, 1.672, 18.742], [7.496, 0.185, 20.211], [8.985, 2.172, 18.726], [5.983, 9.29, 19.804], [0.269, 5.27, 20.4], [2.182, 7.919, 20.189], [3.893, 7.14, 23.965], [3.896, 4.335, 23.911], [2.106, 4.597, 19.644], [0.203, 4.233, 16.646], [0.392, 9.581, 23.91], [3.895, 5.709, 22.439], [5.119, 7.24, 16.508], [7.415, 5.514, 20.017], [7.4, 1.894, 23.98], [3.897, 0.462, 22.451], [0.398, 4.337, 23.907], [3.555, 9.82, 18.04], [5.65, 9.548, 21.961], [2.147, 6.828, 22.141], [5.651, 3.044, 23.546], [2.149, 1.576, 22.157], [6.892, 1.083, 16.676], [5.646, 6.822, 22.149], [0.27, 2.236, 16.764], [2.144, 9.552, 21.955], [9.148, 4.301, 21.956], [2.149, 3.048, 23.542], [5.649, 1.573, 22.164], [4.04, 3.573, 17.249], [7.175, 2.995, 20.284], [9.147, 1.576, 22.16], [7.398, 0.459, 22.452], [0.305, 8.074, 20.619], [4.593, 2.556, 15.568], [4.472, 5.382, 16.751], [2.145, 8.292, 23.535], [9.896, 7.694, 18.017], [5.644, 4.316, 19.883], [0.395, 5.711, 22.434], [7.401, 4.334, 23.914], [9.14, 9.551, 21.959], [9.268, 3.817, 19.901], [8.258, 6.598, 18.408], [0.397, 7.141, 23.961], [5.559, 0.934, 15.443], [5.444, 8.574, 17.979], [1.234, 7.667, 17.064], [0.674, 2.978, 19.568], [1.802, 0.659, 14.744], [9.346, 4.813, 18.047], [5.274, 7.789, 14.571], [8.917, 9.436, 15.812], [4.444, 4.852, 13.543], [6.232, 10.223, 14.107], [4.297, 10.39, 16.178], [2.069, 4.072, 17.554], [0.914, 6.052, 16.15], [0.479, 1.311, 18.452], [9.131, 4.158, 13.083], [3.201, 8.034, 16.826], [6.076, 0.679, 11.63], [7.211, 8.123, 12.747], [1.954, 7.961, 12.566], [9.811, 10.353, 18.024]]}, "structure_after_r2SCAN": {"cell_angstrom": [10.5, 10.5, 29.0], "elements": "O O Si O Si O O O O O Si Si O O O O O O O Si O O Si O O O O O Si O O O O Si O Si O Si O O Si O O O Si O O O Si O Si Si Si Si Si O O O O O O O O O Si Si Si Si O Si O Si O O O Hf O O O O O O O Hf Hf O O O O O Hf Hf O O O O O O Hf Hf O O Hf O Hf O O Hf Hf O Hf Hf O O Hf O Hf O O Hf O O O O O O Hf O Hf O O Hf O O O Hf O Hf Hf O O Hf Hf O Ta O Ta O Tl O O Tl Tl O O O O Ta Ta O O O Tl O", "tags": "11101100100001111100010011001010101110101001101101000000001100000111111121221212111222211121221111211111122112211222122221212222112211121122211211111111111111111111", "positions_angstrom": [[1.06, 0.911, 12.006], [10.168, 4.778, 9.299], [2.55, 0.308, 9.216], [2.556, 7.418, 8.489], [10.136, 1.396, 11.445], [7.542, 2.739, 13.024], [2.048, 0.667, 7.662], [3.734, 3.728, 5.729], [1.543, 9.584, 9.612], [0.396, 8.59, 7.445], [4.088, 7.032, 8.139], [5.14, 9.681, 6.61], [4.251, 5.845, 7.052], [2.451, 1.667, 10.044], [2.255, 3.429, 11.787], [8.452, 6.674, 10.659], [0.338, 7.283, 9.84], [9.874, 4.087, 14.667], [7.866, 5.01, 7.34], [4.957, 4.532, 6.413], [5.914, 10.472, 7.812], [8.256, 10.475, 9.006], [1.022, 4.642, 8.303], [4.654, 8.32, 7.349], [7.701, 2.25, 10.486], [6.288, 9.08, 9.993], [7.579, 8.41, 7.64], [7.849, 2.363, 8.079], [7.471, 6.688, 11.962], [9.134, 9.117, 5.568], [8.824, 0.598, 12.052], [1.551, 3.405, 7.391], [6.869, 4.538, 9.608], [1.189, 8.236, 8.793], [3.559, 1.227, 12.655], [9.946, 6.009, 10.394], [4.796, 9.021, 12.12], [7.139, 3.821, 8.159], [10.226, 5.404, 11.888], [9.204, 5.132, 5.197], [2.835, 4.669, 10.896], [6.347, 9.361, 5.534], [3.873, 10.435, 5.937], [2.191, 4.858, 9.4], [5.22, 9.983, 10.862], [7.524, 7.031, 5.453], [6.034, 6.062, 11.56], [2.865, 5.972, 11.802], [2.306, 0.413, 6.079], [4.011, 10.252, 9.795], [7.704, 5.474, 5.791], [7.001, 9.549, 8.635], [0.225, 5.644, 5.584], [2.143, 3.384, 5.849], [7.676, 8.526, 6.015], [5.615, 3.677, 7.63], [6.231, 4.824, 5.385], [2.024, 1.841, 5.345], [4.988, 6.559, 9.36], [10.054, 1.511, 9.804], [0.423, 7.21, 5.128], [0.58, 5.734, 7.178], [1.295, 9.807, 5.413], [1.266, 4.502, 5.02], [0.193, 8.676, 5.853], [5.576, 5.308, 10.203], [5.885, 8.755, 13.32], [8.507, 1.526, 9.292], [7.93, 5.649, 13.121], [7.444, 1.534, 11.908], [4.414, 4.254, 10.575], [2.468, 1.805, 11.69], [9.154, 6.785, 21.952], [10.02, 2.889, 12.008], [7.404, 9.537, 23.726], [5.657, 8.248, 23.346], [5.323, 0.451, 18.704], [2.159, 4.265, 21.762], [1.723, 9.036, 18.371], [3.908, 1.855, 23.784], [7.058, 6.682, 16.765], [2.018, 6.467, 18.663], [3.859, 3.391, 19.16], [9.161, 3.006, 23.35], [0.406, 0.421, 22.251], [5.662, 4.256, 21.765], [0.41, 1.855, 23.779], [3.895, 9.09, 19.817], [0.27, 0.399, 20.117], [5.99, 3.335, 17.89], [9.155, 8.249, 23.344], [9.52, 9.308, 19.584], [3.902, 9.539, 23.72], [7.406, 7.097, 23.772], [0.796, 8.81, 15.552], [2.376, 0.985, 17.864], [3.982, 5.645, 20.2], [7.736, 8.183, 19.375], [7.406, 5.666, 22.246], [7.066, 1.655, 18.551], [7.527, 0.153, 20.024], [9.012, 2.146, 18.558], [5.986, 9.277, 19.626], [0.282, 5.248, 20.208], [2.161, 7.958, 20.005], [3.903, 7.099, 23.772], [3.906, 4.294, 23.718], [2.139, 4.597, 19.462], [0.23, 4.22, 16.522], [0.402, 9.54, 23.716], [3.905, 5.668, 22.246], [5.125, 7.211, 16.368], [7.439, 5.494, 19.83], [7.41, 1.853, 23.787], [3.907, 0.421, 22.258], [0.408, 4.296, 23.713], [3.58, 9.821, 17.846], [5.66, 9.507, 21.767], [2.157, 6.787, 21.948], [5.661, 3.003, 23.352], [2.159, 1.535, 21.964], [6.925, 1.126, 16.47], [5.656, 6.781, 21.956], [0.298, 2.216, 16.59], [2.154, 9.511, 21.762], [9.159, 4.26, 21.762], [2.159, 3.007, 23.348], [5.659, 1.532, 21.97], [4.052, 3.533, 17.098], [7.181, 2.965, 20.094], [9.157, 1.535, 21.966], [7.408, 0.418, 22.259], [0.284, 8.078, 20.413], [4.571, 2.57, 15.385], [4.498, 5.367, 16.683], [2.155, 8.251, 23.341], [9.908, 7.69, 17.812], [5.675, 4.302, 19.688], [0.405, 5.67, 22.24], [7.411, 4.293, 23.72], [9.15, 9.51, 21.765], [9.285, 3.8, 19.716], [8.278, 6.584, 18.216], [0.407, 7.1, 23.768], [5.598, 0.983, 15.236], [5.429, 8.517, 17.836], [1.243, 7.654, 16.876], [0.69, 2.968, 19.369], [1.858, 0.65, 14.705], [9.349, 4.797, 17.872], [5.291, 7.758, 14.436], [8.907, 9.386, 15.643], [4.542, 4.851, 13.51], [6.296, 10.2, 13.98], [4.387, 10.405, 16.015], [2.098, 4.061, 17.39], [0.937, 6.024, 15.992], [0.498, 1.294, 18.274], [9.117, 4.158, 13.023], [3.208, 8.044, 16.625], [6.094, 0.697, 11.541], [7.24, 8.137, 12.644], [1.901, 7.983, 12.493], [9.818, 10.345, 17.829]]}, "run_times": ["melt and quench of 2 cells with the learned potential PET-MAD, 64 runs (164 atoms): 2,117 to 5,622 s each on 4 vCPUs (AMD EPYC, Intel Xeon).", "r²SCAN relaxation, 128 runs (164 atoms): 115 to 777 s each on 16 vCPUs (AMD EPYC, Intel Xeon).", "HSE06 single point, 4 runs (164 atoms): 643 to 810 s each on 16 vCPUs (AMD EPYC)."]}